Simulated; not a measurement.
{"formula": "Tl2NiAs2O6", "space_group": "P-1", "property": "band gap", "method": {"name": "HSE06, without phonons or spin–orbit coupling, but for the values that name the coupling", "program": "dft", "known_error": "In our tests on 44 magnetic insulators of 3d metals, HSE06 missed the measured gap, mostly an edge of absorption, by 0.7 eV on average, and was usually too wide."}, "notes": ["Whether the gap is direct is judged in the zone of the magnetic cell, which is twice as large as the crystal's primitive cell and folds its bands.", "Excitations within a partly filled d shell can absorb light far below this gap.", "That is with the moments along c, and is only an estimate, since a magnet's band edges may be other states in the two methods.", "The remaining notes are on the crystal's structure and ground state.", "r²SCAN+U+rVV10 can choose the wrong magnetic order, or give one to a crystal that really has none.", "With a U, an order of the d orbitals can distort a crystal far more than it really does."], "values": {"band_gap_eV": 3.28, "gap_type": "indirect, but nearly direct", "least_direct_gap_eV": 3.3, "band_gap_with_spin_orbit_eV": 3.28, "sizes_of_the_largest_moments_within_atomic_spheres_μB": {"Ni": 1.68}}, "structure": {"cell": {"a": 5.131, "b": 6.192, "c": 6.551, "alpha": 111.45, "beta": 107.33, "gamma": 92.65}, "sites": [["Tl", "2i", 0.2094, 0.6976, 0.4508], ["Ni", "1a", 0, 0, 0], ["As", "2i", 0.4894, 0.2865, 0.94], ["O", "2i", 0.1685, 0.734, 0.0121], ["O", "2i", 0.2965, 0.1541, 0.6563], ["O", "2i", 0.3704, 0.202, 0.1185]], "relaxed_in": "r²SCAN+U+rVV10 (U = 2.4 eV on Ni)", "starting_structure": "a calculated one from the Alexandria database"}, "ground_state": {"method": "r²SCAN+U+rVV10", "program": "dft", "energy_above_hull_meV_per_atom": 168, "band_gap_eV": 2.3, "band_gap_with_spin_orbit_eV": 2.3, "magnetic_order": "antiferromagnetic"}, "notes_on_the_results": {"notes": ["HSE06's result is from a start with a U on the d or f orbitals (but none in the result).", "From the usual start a spin shrank or turned over, and the run ended 13 meV per atom higher, with no atom moved.", "Spin–orbit coupling doesn't change the gap in r²SCAN+U+rVV10 on this structure, and so is taken not to change HSE06's.", "The remaining notes are on the crystal's structure and ground state.", "The crystal's relaxation began in space group C2/m with 11 atoms in the primitive cell, and didn't keep that symmetry."]}, "run_times": {"this_property": ["HSE06 single point with band energies, 2 runs (22 atoms, 24 k-points, bands at 6 k-points, spin-polarised): 52 s to 2.0 min each on 16 vCPUs.", "PBEsol+U single point, 4 runs (22 atoms, 8 k-points, spin-polarised): 15 to 18 s each on 4 vCPUs (Intel Xeon), summing to 66 s.", "PBEsol+U search for the lowest filling of the orbitals (22 atoms, 8 k-points, spin-polarised, light settings): 6.4 min on 4 vCPUs (Intel Xeon).", "HSE06 single point (22 atoms, 24 k-points, spin-polarised): 30 s on 16 vCPUs (AMD EPYC).", "Together these used 84 vCPU-minutes."]}}